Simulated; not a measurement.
{"formula": "ThRh2Ge2", "space_group": "I4/mmm", "property": "dilute substitutional solute", "of": {"solute": "Ta"}, "method": {"name": "r²SCAN supercell, relaxed in a fixed cell and corrected for its strain", "program": "dft", "known_error": "In pure non-magnetic metals, plain r²SCAN missed 22 measured heats of solution by 0.13 eV on average and up to 0.5, 32 changes of volume by 0.6 Å³ and up to 3.8, with transition metals' the worst, and 18 bindings with a vacancy by 0.07 eV and up to 0.2, and all three heats at saturation were 0.3 to 0.7 eV too high; no compound was checked."}, "notes": ["One atom of Ta took the place of one of Rh or Ge or Th in a supercell of 50 atoms that repeats every 9.3 Å, and the atoms were relaxed in the fixed cell. Each of three unlike sites was calculated.", "The values leave out spin–orbit coupling.", "The remaining notes are on the crystal's structure and ground state.", "A real form can lie above another if it is made at high pressure or temperature. DFT can also misrank two forms, as r²SCAN puts rutile above anatase, and hcp Co above bcc."], "caution": "Some of these results are doubtful; see the notes after them.", "values": {"replaces": "Rh", "heat_of_solution_from_its_element_eV": 0.43, "chemical_potential_of_the_replaced_atom_for_that_heat_from_its_element_eV": -0.97, "heat_of_solution_at_saturation_eV": 0.87, "change_of_volume_Å3_per_solute_atom": 6.5}, "structure": {"cell": {"a": 4.176, "c": 10.388}, "sites": [["Th", "2a", 0, 0, 0], ["Rh", "4d", 0, 0.5, 0.25], ["Ge", "4e", 0, 0, 0.3777]], "relaxed_in": "r²SCAN", "starting_structure": "a calculated one from the Materials Project"}, "ground_state": {"method": "r²SCAN", "program": "dft", "energy_above_hull_meV_per_atom": 23, "magnetic_order": "none"}, "notes_on_the_results": {"notes": ["Its heat of solution on Rh is 0.43 eV, counted from bcc Ta (space group Im-3m). That is for the growth of the host that favours the solute most, with a chemical potential, counted from the element at 0 K, of −0.97 eV for Rh, in equilibrium with solid Th₂Rh₃Ge₅ (structure by analogy) and solid Th₃Rh₄Ge₄ (structure by analogy). The heat would be 1.02 eV on Ge and 1.66 eV on Th, in the growth that favours each. So those differences needn't be site preferences. The Ta prefers the site of Rh to that of Ge by 0.89 eV where the host is grown poorest in Rh or Th, and the site of Rh to that of Ge by 0.30 eV where it is poorest in Ge. At saturation the heat on Rh is 0.87 eV, with chemical potentials, counted from the elements at 0 K, of −0.44 eV for Ta and −0.97 eV for Rh, in equilibrium with solid Th₂Rh₃Ge₅ (structure by analogy), solid Th₃Rh₄Ge₄ (structure by analogy) and solid TaRhGe (structure by analogy). That heat depends on how stable solid Th₂Rh₃Ge₅, solid Th₃Rh₄Ge₄ and solid TaRhGe really are, for which only a predicted structure was used. The higher the heat at saturation, the less dissolves.", "With the Ta on Rh, relaxing moves the nearest atoms: 4 Ge by 0.09 Å outwards; 4 Rh by 0.04 Å inwards. The Ta stays on the site, and as nearest neighbours has 4 Ge at 2.56 Å and 4 Rh at 2.92 Å. By the cell's stress and the host's bulk modulus, each atom of Ta would swell the crystal by 6.5 Å³, or 36% of a mean atom's volume. For the fixed cell's strain, 0.02 eV has been taken off its energy there. The Ta has next to no moment.", "On Ge the Ta would change the volume by +7.2 Å³, and has 4 Rh at 2.47 Å and 1 Ge at 2.60 Å. On Th it would change the volume by −11.0 Å³, and has 8 Ge at 2.90 to 3.46 Å and 8 Rh at 3.08 to 3.57 Å.", "No site between the atoms was calculated. Each cell was relaxed again after the Ta had been pushed 0.3 Å off its place, so that no symmetry could hold it. That lowered the cell's energy by 0.02 eV for the lone Ta on Th, and the results above are for that form. A lower form may still have been missed. Zero-point motion and the entropy of vibrations are left out.", "The remaining notes are on the crystal's structure and ground state.", "The crystal lies 23 meV per atom above another structure of this formula, one built by analogy in space group P4/nmm."]}, "run_times": {"this_property": ["Choice of a supercell: 2 s on 16 vCPUs (Intel Xeon).", "r²SCAN single point, 11 runs: from 35 s (5 atoms, 1,750 k-points) to 11 min (50 atoms, 175 k-points) on 16 vCPUs, summing to 32 min.", "r²SCAN relaxation in a fixed cell, 10 runs (50 atoms, 18 k-points): from 40 s to 1.9 min (both of those: 4 steps) on 16 vCPUs, summing to 12 min.", "Together these used 12 vCPU-hours.", "Its runs, timed or not, include those on the perfect crystal, but not any shared ones behind its elements' energies and its competing phases."]}}